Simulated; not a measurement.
{"formula": "La2RuRh4B4", "space_group": "Fmmm", "property": "Mössbauer parameters", "of": {"nucleus": "99Ru"}, "method": {"name": "r²SCAN", "program": "dft", "known_error": "In our tests its isomer shifts missed 11 measured ones by 0.06 mm/s on average, of a range of 1.9."}, "notes": ["The parameters are for atoms at rest. Velocities are for the γ ray of 89.4 keV. The coupling is eQVzz, for the excited level's tabulated quadrupole moment Q of +231 mb (Stone, IAEA, INDC(NDS)-0833, 2021).", "The isomer shift is against Ru metal, from the density at the nucleus by a straight line that is fitted to the measured shifts of 11 sites. Four of those are complex ions, which we calculated in salts of our own choice. We haven't compared this nucleus's calculated couplings with measured ones.", "Where the asymmetry is near 1, the signs and Vzz's axis say little."], "values": {"sites": {"Ru": {"isomer_shift_mm_per_s": -0.17, "quadrupole_coupling_mm_per_s": 0.6, "Vzz_1e21_V_per_m2": 7.81, "asymmetry": 0.97, "Vzz_axis": "along a"}}}, "structure": {"cell": {"a": 5.494, "b": 10.084, "c": 11.296}, "sites": [["La", "8i", 0, 0, 0.3577], ["Ru", "4a", 0, 0, 0], ["Rh", "8e", 0.25, 0.25, 0], ["Rh", "8f", 0.25, 0.25, 0.25], ["B", "16m", 0, 0.1608, 0.1286]], "relaxed_in": "r²SCAN", "starting_structure": "a calculated one, made by putting other elements into a structure from the Materials Project or the Crystallography Open Database and relaxing it with the learned potential PET-OMat"}, "ground_state": {"method": "r²SCAN", "program": "dft", "energy_above_hull_meV_per_atom": 0, "magnetic_order": "none"}, "notes_on_the_results": {"notes": ["By Löwdin's projections, Ru's d orbitals hold 7.25 electrons, and dxy + dx²−y² − (dxz + dyz)/2 − dz² is −0.28, with z along the axis of Vzz. These counts move charge from anions to cations, so they compare only between sites with like neighbours, and to about 0.03 electron. A positive imbalance makes Vzz more positive, but uneven p orbitals, which aren't counted, often outweigh it."]}, "run_times": {"this_property": ["r²SCAN single point with electric field gradients (11 atoms, 1,372 k-points): 10 s on 16 vCPUs (AMD EPYC).", "r²SCAN single point with electric field gradients (11 atoms, 640 k-points): 30 s on 4 vCPUs (AMD EPYC).", "r²SCAN single point (11 atoms, 640 k-points): 40 s on 4 vCPUs (AMD EPYC).", "Together these used 7.3 vCPU-minutes."]}}